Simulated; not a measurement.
{"reaction": "Ti(C5Me5)(OiPr)3 → Ti(C5Me5)H(OiPr)2 + Me2CO", "what": "β-Hydride elimination from OiPr in triisopropoxo(pentamethylcyclopentadienyl)titanium, in the gas", "ligands": {"C5Me5": "pentamethylcyclopentadienyl", "OiPr": "isopropoxo"}, "about": "Each species is calculated as one uncharged molecule in vacuum, in its lowest form found, whatever its form in a real solid, liquid or vapour. Molecules are chosen to fill series, and some have never been made.", "series": ["β-Hydride elimination from X in Ti(C5Me5)X3, in the gas", "β-Hydride elimination from OiPr in Ti(OiPr)3Z, in the gas"], "method": {"program": "The DFT code, in Gaussian basis sets, with all electrons and scalar relativity (X2C).", "structures": "Shapes, conformers and spins were searched with the learned potential OrbMol-v2. The lowest few of each spin were then relaxed in PBE0-D3(BJ), which also gave the harmonic vibrations. That used x2c-TZVPPall on C and H, and the energies' basis on other atoms.", "energies": "Single points on those structures, each with a search for lower electronic states, in x2c-TZVPPall (quadruple zeta from K on) with added diffuse functions, and with no counterpoise correction. Open shells are unrestricted, and so is a singlet where that lowers it. Each species has the spin that is lowest in ωB97M-V, which is the main method. ωB97M(2) is a double hybrid.", "thermal_terms": "An ideal gas at 1 bar, of rigid rotors with PBE0-D3(BJ)'s unscaled harmonic vibrations. The entropy of modes under about 100 cm⁻¹ is damped by Grimme's formula. Only one conformer counts, so entropies and free energies of floppy molecules are rough. All the methods share these terms, and the spin–orbit shift.", "charges_and_bond_orders": "Intrinsic charges and spin populations come from the DFT code's own form of intrinsic atomic orbitals, and bond orders are Wiberg–Mayer indices in similar orbitals.", "spin_orbit_coupling": "Only degenerate radicals' first-order lowering is counted, from their PBE0 orbitals, or for a free atom from the DFT code's built-in PBE atom."}, "check_against_measurements": "This kind of step is unchecked, as the check had no such case. On 16 measured enthalpies of reductive elimination (of H2, CH4, SiH4 or a halogen, mostly from groups 13 and 14), ωB97M-V is off by a mean of 11 kJ/mol (3.7%), and passes the marks that were set beforehand.", "check_of_the_search": "Of 139 random reactions that were searched again, with 2.5 times the effort and other random starts, 0 of 263 species and 2 of 32 saddles came out over 4 kJ/mol lower. The largest fall in a barrier was 41 kJ/mol (13%). The reaction enthalpies moved by a mean of 0.1 kJ/mol (0.04%). That leaves out 1 whose repeat hadn't ended.", "products_less_reactants": {"enthalpy_at_298_K_kJ_per_mol": {"ωB97M-V": 180.5, "PBE0-D3(BJ)": 186.2, "r²SCAN-D4": 192.1, "ωB97M(2)": 187.4}, "agreement": "The 4 values agree on its sign. They span 12 kJ/mol, or 6% of ωB97M-V's.", "its_parts_kJ_per_mol": {"ωB97M-V electronic energy": 198.4, "spin–orbit shift": 0.0, "PBE0-D3(BJ) zero-point energy": -19.3, "heating to 298 K": 1.5}, "PBE0-D3(BJ)_entropy_at_298_K_J_per_mol_K": 193, "ωB97M-V_Gibbs_energy_at_1_bar_kJ_per_mol": {"298 K": 123, "500 K": 82, "700 K": 41}, "D3(BJ)_dispersion's_part_of_PBE0's_value_kJ_per_mol": 28.0}, "barrier": {"path": "One step, in the reactant's spin, in which a hydrogen moves from the ligand's β carbon to the centre, through a four-membered ring. No other mechanism was searched, and one may be faster.", "search": "It's the lowest found in 48 tries with the learned potential OrbMol-v2, refined in PBE0-D3(BJ). It was followed downhill to both sides in PBE0-D3(BJ) too.", "check_against_measurements": "This reaction counts as unchecked, as the check had too few cases like it. A check on 9 measured activation energies (of β-hydride elimination from alkyls of B, Al and Ga, and of the decay of SiH4, Si2H6 and GeH4) missed its marks, as only 5 gave a saddle in PBE0. With ωB97M-V added for such saddles, 9 of the same cases give one, and ωB97M-V is off by a mean of 10 kJ/mol (6.3%), and most on Si2H6, whose saddle lies under its products. Its changes between like molecules are 83% off, and too few are clear for a verdict.", "from_the_separate_reactants_to_the_saddle_without_tunnelling": {"enthalpy_at_298_K_kJ_per_mol": {"ωB97M-V": 208.1, "PBE0-D3(BJ)": 210.7, "r²SCAN-D4": 206.4, "ωB97M(2)": 213.0}, "agreement": "The 4 values agree on its sign. They span 7 kJ/mol, or 3% of ωB97M-V's.", "its_parts_kJ_per_mol": {"ωB97M-V electronic energy": 223.6, "spin–orbit shift": 0.0, "PBE0-D3(BJ) zero-point energy": -13.9, "heating to 298 K": -1.5}, "PBE0-D3(BJ)_entropy_at_298_K_J_per_mol_K": -15, "ωB97M-V_Gibbs_energy_at_1_bar_kJ_per_mol": {"298 K": 213, "500 K": 213, "700 K": 213}, "D3(BJ)_dispersion's_part_of_PBE0's_value_kJ_per_mol": -6.9}, "saddle_in_PBE0-D3(BJ)": {"imaginary_wavenumber_cm⁻¹": 248, "breaking": [{"bond": "C–H", "length_Å": 1.855, "order": 0.18}, {"bond": "Ti–O", "length_Å": 2.614, "order": 0.15}], "forming": [{"bond": "Ti–H", "length_Å": 1.763, "order": 0.56}], "moving_hydrogen's_intrinsic_charge_e": -0.27, "centre's_intrinsic_charge_e": 1.32, "atoms_Å": "Ti 0.000 0.000 0.000; C 0.942 -3.175 -0.711; C -0.208 -2.234 -0.747; C -1.144 -2.009 0.298; C -1.154 -2.717 1.609; C -2.100 -1.071 -0.165; C -3.302 -0.581 0.567; C -1.741 -0.703 -1.485; C -2.564 0.152 -2.381; C -0.567 -1.416 -1.840; C 0.171 -1.331 -3.130; H 1.807 -2.752 -1.220; H 0.683 -4.119 -1.200; H 1.244 -3.400 0.311; H -1.696 -2.155 2.369; H -0.144 -2.889 1.981; H -1.639 -3.693 1.514; H -3.233 -0.787 1.635; H -3.428 0.495 0.441; H -4.206 -1.074 0.198; H -3.379 -0.437 -2.813; H -1.977 0.553 -3.207; H -3.006 0.983 -1.832; H -0.090 -2.164 -3.790; H -0.056 -0.404 -3.657; H 1.249 -1.363 -2.965; C 0.410 -0.125 4.018; C -0.543 0.531 3.035; C -0.815 1.982 3.385; O -0.020 0.438 1.746; H 0.009 -0.088 5.033; H 1.372 0.393 4.006; H 0.581 -1.168 3.750; H -1.501 -0.008 3.062; H -1.467 2.430 2.636; H 0.120 2.546 3.417; H -1.290 2.056 4.366; C 3.744 0.793 -0.594; C 2.855 0.180 0.471; C 3.589 -0.840 1.320; O 1.763 -0.450 -0.152; H 4.586 1.323 -0.143; H 3.173 1.496 -1.202; H 4.135 0.013 -1.251; H 2.495 0.980 1.134; H 2.918 -1.254 2.074; H 3.952 -1.658 0.693; H 4.442 -0.386 1.828; C 0.464 3.291 0.126; C -0.704 2.664 -0.601; C -0.951 3.234 -1.974; O -1.596 2.070 0.017; H 0.158 4.307 0.402; H 0.697 2.745 1.036; H 1.344 3.362 -0.510; H 0.259 1.217 -1.249; H -1.719 2.677 -2.500; H -0.037 3.268 -2.565; H -1.303 4.263 -1.835"}}, "rates": {"method": "Transition-state theory for this one path, with no tunnelling or recrossing. It's capped where the step or its reverse would outrun the collisions of hard spheres 5 Å across. It's the forward rate alone, in the high-pressure limit, so a small molecule at a reactor's pressure can be far slower, and a surface far faster. The rates aren't checked against measurements, and an error of 10 kJ/mol changes one 8-fold at 300 °C. The methods share their entropies, whose error can be tenfold too, and isn't in the spread.", "200 °C": {"log10_of_the_rate_per_s": {"ωB97M-V": -10.6, "PBE0-D3(BJ)": -10.8, "r²SCAN-D4": -10.4, "ωB97M(2)": -11.1}, "spread_across_methods_in_powers_of_ten": 0.7, "in_ωB97M-V": {"set_by": "the saddle", "ΔH_kJ_per_mol": 208, "log10_of_the_prefactor_of_exp(−ΔH/RT)_per_s": 12.4}}, "300 °C": {"log10_of_the_rate_per_s": {"ωB97M-V": -6.4, "PBE0-D3(BJ)": -6.6, "r²SCAN-D4": -6.2, "ωB97M(2)": -6.8}, "spread_across_methods_in_powers_of_ten": 0.6, "in_ωB97M-V": {"set_by": "the saddle", "ΔH_kJ_per_mol": 208, "log10_of_the_prefactor_of_exp(−ΔH/RT)_per_s": 12.6}}, "400 °C": {"log10_of_the_rate_per_s": {"ωB97M-V": -3.4, "PBE0-D3(BJ)": -3.6, "r²SCAN-D4": -3.3, "ωB97M(2)": -3.8}, "spread_across_methods_in_powers_of_ten": 0.5, "in_ωB97M-V": {"set_by": "the saddle", "ΔH_kJ_per_mol": 208, "log10_of_the_prefactor_of_exp(−ΔH/RT)_per_s": 12.7}}}, "species": [{"species": "Ti(C5Me5)(OiPr)3", "name": "triisopropoxo(pentamethylcyclopentadienyl)titanium", "formula": "C19H36O3Ti", "spin": "singlet", "starts_relaxed": {"by the learned potential": 48, "by DFT, until clearly higher": 2}, "in_PBE0-D3(BJ)": {"bonds_to_the_centre": [{"ligand": "C5Me5", "count": 1, "binds": "by 5 of its 5 possible donor atoms", "distances_Å": {"Ti–C": [2.361, 2.367, 2.369, 2.392, 2.404]}, "sum_of_those_bonds'_orders": 1.1, "ligand's_intrinsic_charge_e": -0.27}, {"ligand": "OiPr", "count": 1, "distances_Å": {"Ti–O": 1.792}, "bond_order": 1.0, "relaxed_force_constant_N_per_m": 363, "ligand's_intrinsic_charge_e": -0.35}, {"ligand": "OiPr", "count": 1, "distances_Å": {"Ti–O": 1.826}, "bond_order": 0.9, "relaxed_force_constant_N_per_m": 296, "ligand's_intrinsic_charge_e": -0.4}, {"ligand": "OiPr", "count": 1, "distances_Å": {"Ti–O": 1.842}, "bond_order": 0.87, "relaxed_force_constant_N_per_m": 299, "ligand's_intrinsic_charge_e": -0.41}], "angles_degrees": {"C5Me5–Ti–O": [110, 116, 119], "O–Ti–O": [102, 104]}, "centre's_charge_e": {"intrinsic": 1.43, "Bader": 2.17}, "dipole_moment_D": 1.74, "highest_filled_level_eV": -6.07, "orbital_gap_eV": 5.54, "zero_point_energy_kJ_per_mol": 1357.8, "entropy_at_298_K_J_per_mol_K": 808, "strongest_harmonic_infrared_bands_[cm⁻¹,km/mol]": [[1027, 180], [1164, 196], [1214, 374], [3044, 276], [3128, 198]], "atoms_Å": "Ti 0.000 0.000 0.000; C -0.232 -1.336 -3.076; C -0.758 -1.477 -1.690; C -0.201 -2.266 -0.655; C 0.997 -3.139 -0.785; C -0.993 -2.081 0.507; C -0.771 -2.737 1.828; C -2.060 -1.203 0.174; C -3.172 -0.776 1.072; C -1.918 -0.838 -1.182; C -2.811 0.060 -1.962; H -0.403 -0.329 -3.458; H -0.721 -2.039 -3.758; H 0.840 -1.531 -3.116; H 1.384 -3.434 0.190; H 1.802 -2.627 -1.314; H 0.752 -4.051 -1.336; H 0.288 -2.921 2.011; H -1.144 -2.126 2.650; H -1.283 -3.702 1.879; H -4.100 -1.293 0.812; H -3.367 0.295 1.003; H -2.956 -1.007 2.115; H -3.285 -0.482 -2.784; H -3.602 0.474 -1.337; H -2.245 0.894 -2.382; C 0.561 0.796 3.931; C -0.597 0.900 2.957; C -1.266 2.261 3.005; O -0.142 0.649 1.664; H 0.222 0.959 4.956; H 1.320 1.545 3.693; H 1.023 -0.191 3.872; H -1.342 0.137 3.222; H -2.087 2.307 2.288; H -0.545 3.041 2.750; H -1.663 2.465 4.001; C 4.031 0.546 -0.202; C 2.891 0.065 0.676; C 3.295 -1.124 1.528; O 1.799 -0.279 -0.134; H 4.892 0.836 0.403; H 3.720 1.406 -0.796; H 4.338 -0.249 -0.885; H 2.595 0.884 1.348; H 2.455 -1.452 2.143; H 3.604 -1.956 0.892; H 4.125 -0.866 2.190; C -0.468 3.808 -0.774; C 0.452 2.623 -0.998; C 1.279 2.765 -2.261; O -0.324 1.451 -1.088; H -1.164 3.901 -1.611; H -1.047 3.670 0.140; H 0.101 4.736 -0.689; H 1.139 2.558 -0.140; H 1.904 1.881 -2.401; H 1.924 3.645 -2.215; H 0.621 2.861 -3.128"}}, {"species": "Ti(C5Me5)H(OiPr)2", "name": "hydridodiisopropoxo(pentamethylcyclopentadienyl)titanium", "formula": "C16H30O2Ti", "spin": "singlet", "starts_relaxed": {"by the learned potential": 40, "by DFT, until clearly higher": 2}, "in_PBE0-D3(BJ)": {"bonds_to_the_centre": [{"ligand": "C5Me5", "count": 1, "binds": "by 5 of its 5 possible donor atoms", "distances_Å": {"Ti–C": [2.338, 2.339, 2.361, 2.362, 2.364]}, "sum_of_those_bonds'_orders": 1.14, "ligand's_intrinsic_charge_e": -0.27}, {"ligand": "H", "count": 1, "distances_Å": {"Ti–H": 1.693}, "bond_order": 0.81, "relaxed_force_constant_N_per_m": 168, "ligand's_intrinsic_charge_e": -0.27}, {"ligand": "OiPr", "count": 2, "distances_Å": {"Ti–O": 1.786}, "bond_order": 1.01, "relaxed_force_constant_N_per_m": 373, "ligand's_intrinsic_charge_e": -0.34}], "angles_degrees": {"C5Me5–Ti–H": [102], "C5Me5–Ti–O": [120], "H–Ti–O": [101], "O–Ti–O": [109]}, "centre's_charge_e": {"intrinsic": 1.22, "Bader": 2.02}, "dipole_moment_D": 2.19, "highest_filled_level_eV": -6.21, "orbital_gap_eV": 5.63, "zero_point_energy_kJ_per_mol": 1119.0, "entropy_at_298_K_J_per_mol_K": 705, "strongest_harmonic_infrared_bands_[cm⁻¹,km/mol]": [[1057, 221], [1201, 549], [1224, 277], [1725, 194], [3132, 192]], "atoms_Å": "Ti 0.000 0.000 0.000; C -2.459 -2.103 -0.974; C -1.951 -0.710 -1.124; C -1.025 -0.285 -2.111; C -0.513 -1.108 -3.242; C -0.798 1.103 -1.929; C 0.104 1.936 -2.774; C -1.564 1.531 -0.821; C -1.665 2.918 -0.283; C -2.281 0.407 -0.323; C -3.244 0.442 0.814; H -3.218 -2.328 -1.730; H -2.913 -2.265 0.003; H -1.657 -2.833 -1.091; H -1.193 -1.048 -4.098; H 0.468 -0.767 -3.571; H -0.419 -2.157 -2.962; H 0.268 2.921 -2.337; H 1.081 1.464 -2.905; H -0.321 2.086 -3.770; H -1.776 2.922 0.802; H -2.535 3.434 -0.700; H -0.784 3.511 -0.525; H -4.206 0.853 0.494; H -3.431 -0.553 1.215; H -2.883 1.065 1.635; H 0.946 -1.050 -0.933; C 1.845 3.085 1.778; C 1.945 2.438 0.410; C 3.379 2.127 0.025; O 1.200 1.262 0.395; H 0.803 3.294 2.026; H 2.250 2.414 2.538; H 2.402 4.023 1.806; H 1.530 3.131 -0.337; H 3.979 3.039 -0.006; H 3.820 1.442 0.752; H 3.414 1.651 -0.956; C -0.684 -1.229 3.780; C -0.835 -1.851 2.405; C -0.177 -3.215 2.315; O -0.278 -1.006 1.449; H 0.375 -1.102 4.018; H -1.161 -0.248 3.810; H -1.140 -1.860 4.545; H -1.907 -1.968 2.192; H 0.891 -3.128 2.522; H -0.619 -3.906 3.035; H -0.297 -3.629 1.313"}}, {"species": "Me2CO", "name": "acetone", "formula": "C3H6O", "smiles": "CC(C)=O", "spin": "singlet"}], "run_times": ["search over shapes, conformers and spins, with the learned potential OrbMol-v2, 3 runs (10 to 59 atoms): 17 to 1,243 s each on 4 vCPUs (AMD EPYC, Intel Xeon).", "PBE0-D3(BJ) relaxations and vibrations, in the DFT code, 2 runs (49 to 59 atoms): 869 to 1,943 s each on 32 vCPUs (AMD EPYC, Intel Xeon).", "single points in four functionals, with PBE0's charges and bond orders, in the DFT code, 3 runs (49 to 59 atoms): 421 to 653 s each on 32 vCPUs (AMD EPYC, Intel Xeon).", "PBE0-D3(BJ) relaxations and vibrations, in the DFT code (10 atoms): 15 s on 4 vCPUs (AMD EPYC).", "single points in four functionals, with PBE0's charges and bond orders, in the DFT code (10 atoms): 29 s on 4 vCPUs (AMD EPYC).", "search for the saddle point, with the learned potential OrbMol-v2 (59 atoms): 2,642 s on 4 vCPUs (Intel Xeon).", "PBE0-D3(BJ) saddle search and vibrations, in the DFT code (59 atoms): 2,475 s on 32 vCPUs (AMD EPYC)."]}